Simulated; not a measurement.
{"formula": "BaLaIr", "space_group": "P-3m1", "property": "electric field gradients and quadrupole couplings", "method": {"name": "r²SCAN+rVV10", "program": "dft", "known_error": "These runs use's own PAW data, which differ from the ground state's."}, "notes": ["The gradients are for atoms at rest. Vzz is the tensor's principal value of largest size. A coupling is the size of eQVzz/h, for the isotope's tabulated quadrupole moment Q (Stone, IAEA, INDC(NDS)-0833, 2021).", "Spin–orbit coupling is left out, which can move the gradients at and beside Ir. In our tests it moved some heavy elements' by next to nothing, and Bi's in Bi₂Se₃ by over half."], "caution": "Some of these results are doubtful; see the notes after them.", "values": {"sites": {"Ba": {"Vzz_1e21_V_per_m2": 2.8, "asymmetry": 0.0, "isotope": "137Ba", "quadrupole_coupling_size_MHz": 16.0, "highest_NQR_line_MHz": 7.98}, "La": {"Vzz_1e21_V_per_m2": -2.0, "asymmetry": 0.0, "isotope": "139La", "quadrupole_coupling_size_MHz": 9.94, "highest_NQR_line_MHz": 2.13}, "Ir": {"Vzz_1e21_V_per_m2": -16.2, "asymmetry": 0.0, "Vzz_axis": "along c", "isotope": "191Ir", "quadrupole_coupling_size_MHz": 319, "highest_NQR_line_MHz": 160}}}, "structure": {"cell": {"a": 4.621, "c": 12.49}, "sites": [["Ba", "2c", 0, 0, 0.1837], ["La", "2d", "1/3", "2/3", 0.4054], ["Ir", "2d", "1/3", "2/3", 0.6631]], "relaxed_in": "r²SCAN+rVV10", "starting_structure": "a calculated one from the Alexandria database"}, "ground_state": {"method": "r²SCAN+rVV10", "program": "dft", "energy_above_hull_meV_per_atom": 60, "magnetic_order": "none"}, "notes_on_the_results": {"notes": ["By Löwdin's projections in the DFT code, Ir's d orbitals hold 8.18 electrons, and dxy + dx²−y² − (dxz + dyz)/2 − dz² is +0.01, with z along the axis of Vzz. These counts move charge from anions to cations, so they compare only between sites with like neighbours, and to about 0.03 electron. A positive imbalance makes Vzz more positive, but uneven p orbitals, which aren't counted, often outweigh it.", "The gradient at Ir is less sure than the known error says.", "At Ba and La, a coarser mesh of k-points may change the gradient by up to a quarter, or by 0.04 × 10²¹ V/m² where it is small."]}, "run_times": {"this_property": ["r²SCAN+rVV10 single point with electric field gradients (6 atoms, 1,944 k-points): 80 s on 4 vCPUs (Intel Xeon).", "r²SCAN+rVV10 single point with electric field gradients on a coarser k-mesh as a check (6 atoms, 960 k-points): 57 s on 4 vCPUs (Intel Xeon).", "r²SCAN+rVV10 single point (6 atoms, 432 k-points): 25 s on 4 vCPUs (AMD EPYC).", "Together these used 11 vCPU-minutes."]}}